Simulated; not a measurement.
{"formula": "Ca3Ge4", "space_group": "P6_3/m", "property": "point defect", "of": {"defect": "Ca vacancy", "site": ["Ca", "2a", 0, 0, 0.25]}, "method": {"name": "r²SCAN supercell at one k-point, searched from several starting structures in PBEsol, corrected for its size, and set against HSE06's band edges", "program": "VASP 6.6.1, with our DFT code for the band edges and the permittivity, and pydefect 0.10.1 for the correction"}, "caution": "Some of these results are doubtful; see the notes after them.", "structure": {"cell": {"a": 8.711, "c": 15.166}, "sites": [["Ca", "2a", 0, 0, 0.25], ["Ca", "2b", 0, 0, 0], ["Ca", "2c", "1/3", "2/3", 0.25], ["Ca", "12i", 0.0914, 0.4252, 0.5997], ["Ge", "2d", "2/3", "1/3", 0.25], ["Ge", "4f", "1/3", "2/3", 0.0526], ["Ge", "6h", 0.3697, 0.0563, 0.25], ["Ge", "12i", 0.0897, 0.3462, 0.1049]], "relaxed_in": "r²SCAN", "starting_structure": "a calculated one from the Materials Project"}, "values": {"host_band_gap_eV": 0.7, "stable_charges": [0, -1, -2], "transition_levels": [{"charges": "0/-1", "above_valence_band_eV": 0.02, "below_conduction_band_eV": 0.68, "kind": "shallow acceptor"}, {"charges": "-1/-2", "above_valence_band_eV": 0.06, "below_conduction_band_eV": 0.64, "kind": "shallow acceptor"}], "formation_energy_with_fermi_level_at_valence_band_top_eV": {"0": 2.2, "-1": 2.22, "-2": 2.28}, "formation_energy_with_fermi_level_in_mid_gap_eV": 1.58, "growth_for_these_energies": {"favours_the_defect": "most", "chemical_potentials_from_elements_at_0_K_eV": {"Ca": -1.35}, "in_equilibrium_with": ["the phases into which the crystal would decompose, in its place", "solid CaGe from the Materials Project", "solid CaGe₂ from the Materials Project"]}}, "ground_state": {"method": "r²SCAN", "program": "our DFT code", "energy_above_hull_meV_per_atom": 13, "magnetic_order": "none"}, "notes_on_the_results": {"notes": ["Charges from +2 to −2 were calculated, in a supercell of 126 atoms whose images lie 15.1 Å apart. There, at one mean-value k-point, away from Γ, VASP relaxed ten defect structures with PBEsol, and then, with r²SCAN, the best at each charge that the defect held. A relaxation stops, often at its first step in the second functional, once it is predicted to gain under 4 meV more in the first or 8 meV in the second, and that gain is counted. One that runs out of steps may have up to 50 meV left. The size correction (after Kumagai and Oba) uses a static permittivity of 26 to 30 by axis, from our DFT code's perturbation theory with r²SCAN. That functional gives this crystal a direct gap of only 0.53 eV, so the permittivity is a rough one, from a coarse k-mesh that avoids the points of high symmetry. Of three sites it is on the one that is lowest at a charge of 0, by 0.32 and 0.38 eV in PBEsol. Its other charges were started only there, and on another site its levels may differ. Of the four sites that Ca has, only three were calculated.", "Aligned by the mean electrostatic potential, HSE06's valence-band top lies 0.10 eV below r²SCAN's, and its conduction-band bottom 0.12 eV above r²SCAN's, whose gap is 0.48 eV with the supercell's settings. Unless it is said below, a deep level stays put while those edges move, so its depth changes by that edge's shift.", "The level (0/−1) is shallow: no deeper state of its hole was found by a search that began in PBEsol, and a hydrogen-like model with a calculated band mass of 0.86 free-electron masses binds it by roughly 0.016 eV. The level (−1/−2) is shallow: no deeper state of its hole was found by a search that began in PBEsol, and a hydrogen-like model with a calculated band mass of 0.86 free-electron masses binds it by roughly 0.063 eV.", "At a charge of −2, its 9 nearest Ge (at first 3.01 to 3.49 Å away) move by up to 0.1 Å outwards and 0.3 Å inwards.", "These energies put the crystal 13 meV per atom above its competing phases of other formulas, which is within the functional's error, so it is taken as level with them, which narrows the chemical potentials' range or fixes them.", "The remaining notes are on the crystal's structure and ground state.", "Learned potentials relaxed some other structures of this formula and put them higher, and DFT didn't calculate them, so one may still be lower.", "In r²SCAN, a gap as narrow as this crystal's is often half the real one, or less."], "on_the_method": {"known_error": "This sort of defect wasn't checked systematically, but donors' levels deeper than 0.1 eV were 0.4 eV from measured ones on average, and anion vacancies' 0.6 eV; formation energies were 0.5 eV off for Schottky and Frenkel pairs, nearly all in halides, and a like calculation of neutral oxygen vacancies was 0.8 eV off."}}, "run_times": {"this_property": ["Our DFT code, r²SCAN single point (42 atoms, 18 k-points): 36 s on 4 vCPUs (Intel Xeon).", "Our DFT code, HSE06 single point with band energies (42 atoms, 2×2×2 k-mesh, bands at 3 k-points): 6.2 min on 32 vCPUs (Intel Xeon).", "Our DFT code, r²SCAN single point with band energies (42 atoms, 32 k-points, bands at 4 k-points): 17 s on 16 vCPUs (AMD EPYC).", "Our DFT code, r²SCAN DFPT permittivity and Born charges with their ground state (42 atoms, 18 k-points): 22 min on 16 vCPUs (AMD EPYC).", "Our DFT code, r²SCAN DFPT Γ-point phonons with their ground state (42 atoms, 18 k-points): 5.1 h on 16 vCPUs (AMD EPYC).", "pydefect, finite-size charge corrections, 7 runs: 2 to 3 s each on 4 vCPUs (AMD EPYC), summing to 17 s.", "Its runs, timed or not, include those on the perfect crystal, and any on an element, but not those behind its hull of competing phases."]}}